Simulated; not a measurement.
{"formula": "CaP4O11", "space_group": "Cmce", "property": "point defect", "of": {"defect": "interstitial H"}, "method": {"name": "HSE06 supercell at one k-point, with the atoms held where r²SCAN left them after a search in PBEsol, and corrected for its size", "program": "VASP 6.6.1, with our DFT code for the band gap and the permittivities, and pydefect 0.10.1 for the correction", "known_error": "Hydrogen's levels were 0.09 eV from measured ones on average in eight semiconductors, though in wide gaps it came out deep where a shallow state is also seen."}, "notes": ["Charges from +1 to −1 were calculated, in a supercell of 128 atoms whose images lie 12.2 Å apart. There, at one mean-value k-point, away from Γ, VASP relaxed eleven defect structures with PBEsol, and then, with r²SCAN, the best at each charge that the defect held. A relaxation stops, often at its first step in the second functional, once it is predicted to gain under 4 meV more in the first or 8 meV in the second, and that gain is counted. One that runs out of steps may have up to 50 meV left. The size correction (after Kumagai and Oba) uses a static permittivity of 3.9 to 5.7 by axis.", "Only its likeliest places were calculated, so a lower one may have been missed. Only the nearest neighbours are listed, so longer bonds may be left out.", "The remaining notes are on the crystal's structure and ground state.", "The gap in r²SCAN is typically 20 to 30% too narrow, by our tests."], "caution": "Some of these results are doubtful; see the notes after them.", "structure": {"cell": {"a": 12.715, "b": 12.182, "c": 12.708}, "sites": [["Ca", "8f", 0, 0.2335, 0.0281], ["P", "8d", 0.1792, 0, 0], ["P", "8f", 0, 0.094, 0.2876], ["P", "16g", 0.1736, 0.0619, 0.6622], ["O", "8e", 0.25, 0.3905, 0.25], ["O", "8f", 0, 0.1339, 0.3969], ["O", "8f", 0, 0.1667, 0.1958], ["O", "16g", 0.0979, 0.0096, 0.2697], ["O", "16g", 0.1251, 0.1047, 0.9788], ["O", "16g", 0.1266, 0.1502, 0.601], ["O", "16g", 0.2386, 0.0238, 0.403]], "relaxed_in": "r²SCAN", "starting_structure": "a calculated one from the Materials Project"}, "values": {"host_band_gap_eV": 7.4, "stable_charges": [1, -1], "transition_levels": [{"charges": "+1/-1", "above_valence_band_eV": 4.06, "below_conduction_band_eV": 3.35}]}, "ground_state": {"method": "r²SCAN", "program": "our DFT code", "energy_above_hull_meV_per_atom": 0, "magnetic_order": "none"}, "notes_on_the_results": {"notes": ["VASP then ran HSE06 on three of the defect's structures and on the perfect cell, with the atoms held. Those are the states that were stable in r²SCAN or might become so, and the hybrid hasn't tested any other charge. The valence-band top is the perfect cell's highest level, moved by r²SCAN's step from its k-point to the true top, and the gap of 7.4 eV is HSE06's by our DFT code.", "As the Fermi level rises through the gap, the defect's charge goes from +1 to −1. (+1/−1) lies 4.06 eV above the valence-band top and 3.35 eV below the conduction-band bottom. It takes more than one electron at once (negative U), and there the charge 0 lies 0.97 eV higher.", "Counting from the valence-band top, the study from r²SCAN's energies, in the same gap, has (+1/−1) at 3.99 eV.", "At a charge of +1, it has 1 O at 1.00 Å. At a charge of −1, it has 1 P at 1.40 Å, and one P atom has moved 1.1 Å towards it.", "HSE06 often makes so wide a gap too narrow, by a few tenths of an eV or, in the widest, by over 2 eV, so levels may lie further from one edge or both than is given, and one just inside the true gap may be missed."]}, "run_times": {"this_property": ["Our DFT code, r²SCAN single point (64 atoms, 16 k-points): 17 s on 16 vCPUs (Intel Xeon).", "Our DFT code, HSE06 single point with band energies (64 atoms, 8 k-points, bands at 1 k-point): 4.5 min on 32 vCPUs (Intel Xeon).", "Our DFT code, r²SCAN single point with band energies (64 atoms, 32 k-points, bands at 4 k-points): 11 s on 16 vCPUs (AMD EPYC).", "Our DFT code, r²SCAN DFPT Γ-point phonons, permittivity and Born charges with their ground state (64 atoms, 16 k-points, further k-points of its own for the field's response): 9.6 min on 16 vCPUs (Intel Xeon).", "pydefect, finite-size charge corrections, 13 runs: 2 to 3 s each on 4 vCPUs (AMD EPYC), summing to 29 s.", "Its runs, timed or not, include those on the perfect crystal, and the semilocal search for the defect's structures."]}}